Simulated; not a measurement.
{"formula": "In2Mo3O12", "space_group": "Pbcn", "property": "phonon spectrum", "method": {"name": "harmonic phonons by finite displacements in r²SCAN", "program": "Our DFT code for the forces and phonopy 4.13 for the interpolation, with our own scripts for the force constants and sums", "known_error": "In our tests of r²SCAN, 11 of 136 crystals with a measured structure had an imaginary mode, and in 7 crystals whose lowest mode was at 20i to 73i cm⁻¹, VASP's lay within 9 cm⁻¹ of it."}, "notes": ["The force constants are from frozen waves at 8 distinct wavevectors, on a superlattice that is at least 19 Å across.", "The LO–TO splitting is from Born charges and ε∞ found by perturbation theory in our DFT code with r²SCAN.", "The optical frequencies at Γ are without the shift of the longitudinal modes.", "The zone's boundary is listed only where a wave doubles the cell.", "The dispersion's lines are in the reciprocal axes of the conventional cell, and run from Γ up to the wave that doubles the primitive cell. A point with * is interpolated, which is least sure for the lowest branches, and can make a real mode imaginary. At ζ = 0 the longitudinal modes have their shift for that direction. Only the lowest and the highest modes are listed, and … stands for the rest.", "A negative frequency is an imaginary one.", "Wavevectors q are in the reciprocal axes of the conventional cell.", "The remaining notes are on the crystal's structure and ground state.", "In a wide-gap oxide of Ti, V, Nb, Ta, Mo or W, the gap in r²SCAN is typically 0 to 15% below the measured edge of absorption, by our tests."], "caution": "Some of these results are doubtful; see the notes after them.", "values": {"has_imaginary_modes": null, "highest_frequency_cm-1": 1009, "optical_frequencies_at_gamma_cm-1": [-10, 38, 43, 46, 46, 50, 52, 53, 56, 59, 61, 62, 64, 68, 73, 75, 75, 77, 79, 80, 81, 82, 84, 87, 87, 90, 93, 96, 96, 97, 99, 99, 99, 103, 105, 107, 108, 109, 117, 121, 122, 123, 130, 130, 132, 138, 141, 145, 146, 146, 151, 151, 155, 156, 156, 158, 161, 165, 167, 169, 170, 177, 179, 183, 184, 186, 188, 190, 190, 194, 194, 198, 204, 206, 206, 207, 211, 212, 215, 216, 218, 226, 228, 229, 229, 251, 253, 253, 253, 254, 255, 255, 257, 273, 277, 284, 285, 292, 295, 295, 296, 296, 296, 298, 299, 303, 307, 308, 309, 310, 311, 314, 315, 316, 316, 319, 321, 322, 323, 323, 325, 328, 329, 330, 331, 332, 332, 333, 336, 338, 343, 345, 345, 346, 349, 352, 353, 356, 358, 359, 360, 364, 367, 380, 382, 385, 391, 393, 395, 397, 400, 401, 403, 812, 814, 814, 816, 817, 825, 826, 827, 829, 829, 837, 856, 856, 862, 862, 864, 867, 868, 869, 869, 871, 873, 873, 877, 878, 879, 882, 884, 887, 960, 960, 964, 968, 975, 979, 981, 981, 982, 983, 984, 990, 996, 997, 1000, 1003, 1005, 1007, 1008], "highest_longitudinal_frequency_at_gamma_cm-1": 1009, "frequencies_at_zone_boundary_cm-1": {"q = (1/2, 1/2, 0)": [7, 7, 18, 18, 46, 46, 50, 50, 56, 56, 57, 57, 61, 61, 62, 62, 67, 67, 76, 76, 82, 82, 83, 83, 86, 86, 91, 91, 96, 96, 100, 100, 104, 104, 104, 104, 110, 110, 112, 112, 123, 123, 124, 124, 128, 128, 131, 131, 136, 136, 139, 139, 140, 140, 151, 151, 154, 154, 154, 154, 162, 162, 162, 162, 168, 168, 169, 169, 170, 170, 175, 175, 209, 209, 212, 212, 218, 218, 220, 220, 222, 222, 227, 227, 228, 228, 233, 233, 241, 241, 246, 246, 254, 254, 259, 259, 282, 282, 288, 288, 288, 288, 288, 288, 297, 297, 300, 300, 306, 306, 308, 308, 311, 311, 312, 312, 317, 317, 320, 320, 321, 321, 327, 327, 328, 328, 330, 330, 334, 334, 336, 336, 342, 342, 342, 342, 351, 351, 351, 351, 358, 358, 358, 358, 371, 371, 380, 380, 387, 387, 392, 392, 399, 399, 403, 403, 811, 811, 820, 820, 826, 826, 831, 831, 841, 841, 848, 848, 852, 852, 854, 854, 868, 868, 871, 871, 872, 872, 874, 874, 878, 878, 878, 878, 966, 966, 974, 974, 975, 975, 977, 977, 979, 979, 984, 984, 998, 998, 1000, 1000, 1003, 1003, 1003, 1003], "q = (1/2, 0, 1/2)": [18, 18, 18, 18, 46, 46, 46, 46, 53, 53, 53, 53, 60, 60, 60, 60, 72, 72, 72, 72, 85, 85, 85, 85, 92, 92, 92, 92, 98, 98, 98, 98, 103, 103, 103, 103, 110, 110, 110, 110, 119, 119, 119, 119, 129, 129, 129, 129, 138, 138, 138, 138, 149, 149, 149, 149, 157, 157, 157, 157, 162, 162, 162, 162, 165, 165, 165, 165, 176, 176, 176, 176, 208, 208, 208, 208, 216, 216, 216, 216, 225, 225, 225, 225, 234, 234, 234, 234, 246, 246, 246, 246, 256, 256, 256, 256, 284, 284, 284, 284, 290, 290, 290, 290, 299, 299, 299, 299, 308, 308, 308, 308, 312, 312, 312, 312, 314, 314, 314, 314, 322, 322, 322, 322, 328, 328, 328, 328, 336, 336, 336, 336, 339, 339, 339, 339, 351, 351, 351, 351, 358, 358, 358, 358, 376, 376, 376, 376, 391, 391, 391, 391, 403, 403, 403, 403, 817, 817, 817, 817, 827, 827, 827, 827, 843, 843, 843, 843, 852, 852, 852, 852, 869, 869, 869, 869, 872, 872, 872, 872, 880, 880, 880, 880, 971, 971, 971, 971, 976, 976, 976, 976, 981, 981, 981, 981, 996, 996, 996, 996, 1006, 1006, 1006, 1006], "q = (0, 1/2, 0)": [23, 23, 29, 29, 38, 38, 45, 45, 49, 49, 55, 55, 58, 58, 66, 66, 69, 69, 75, 75, 78, 78, 80, 80, 85, 85, 92, 92, 97, 97, 97, 97, 103, 103, 105, 105, 110, 110, 116, 116, 117, 117, 120, 120, 132, 132, 133, 133, 138, 138, 141, 141, 149, 149, 149, 149, 154, 154, 155, 155, 156, 156, 165, 165, 166, 166, 171, 171, 174, 174, 186, 186, 196, 196, 205, 205, 214, 214, 224, 224, 227, 227, 228, 228, 230, 230, 231, 231, 241, 241, 248, 248, 251, 251, 262, 262, 282, 282, 284, 284, 290, 290, 291, 291, 298, 298, 300, 300, 303, 303, 304, 304, 312, 312, 312, 312, 317, 317, 320, 320, 322, 322, 326, 326, 328, 328, 332, 332, 334, 334, 334, 334, 340, 340, 348, 348, 348, 348, 352, 352, 359, 359, 361, 361, 370, 370, 380, 380, 388, 388, 394, 394, 398, 398, 400, 400, 811, 811, 820, 820, 824, 824, 833, 833, 836, 836, 839, 839, 855, 855, 856, 856, 866, 866, 872, 872, 872, 872, 877, 877, 880, 880, 886, 886, 963, 963, 967, 967, 976, 976, 980, 980, 981, 981, 986, 986, 998, 998, 999, 999, 1003, 1003, 1005, 1005], "q = (1/2, 0, 0)": [23, 23, 26, 26, 38, 38, 41, 41, 50, 50, 58, 58, 60, 60, 69, 69, 70, 70, 73, 73, 75, 75, 80, 80, 80, 80, 86, 86, 86, 86, 93, 93, 103, 103, 106, 106, 108, 108, 115, 115, 115, 115, 121, 121, 125, 125, 129, 129, 139, 139, 145, 145, 147, 147, 149, 149, 155, 155, 157, 157, 164, 164, 165, 165, 182, 182, 185, 185, 186, 186, 191, 191, 193, 193, 198, 198, 205, 205, 213, 213, 218, 218, 223, 223, 224, 224, 240, 240, 252, 252, 254, 254, 255, 255, 255, 255, 274, 274, 285, 285, 292, 292, 295, 295, 299, 299, 301, 301, 304, 304, 306, 306, 311, 311, 314, 314, 316, 316, 319, 319, 323, 323, 325, 325, 328, 328, 331, 331, 332, 332, 334, 334, 340, 340, 343, 343, 349, 349, 352, 352, 358, 358, 360, 360, 364, 364, 383, 383, 389, 389, 390, 390, 401, 401, 406, 406, 813, 813, 816, 816, 819, 819, 826, 826, 831, 831, 849, 849, 859, 859, 868, 868, 869, 869, 870, 870, 872, 872, 872, 872, 877, 877, 879, 879, 963, 963, 970, 970, 970, 970, 975, 975, 982, 982, 984, 984, 996, 996, 1002, 1002, 1006, 1006, 1008, 1008], "q = (0, 0, 1/2)": [25, 25, 35, 35, 41, 41, 51, 51, 52, 52, 52, 52, 59, 59, 61, 61, 66, 66, 68, 68, 78, 78, 83, 83, 85, 85, 91, 91, 94, 94, 97, 97, 103, 103, 105, 105, 110, 110, 115, 115, 122, 122, 122, 122, 129, 129, 131, 131, 132, 132, 141, 141, 148, 148, 151, 151, 155, 155, 155, 155, 163, 163, 164, 164, 167, 167, 170, 170, 177, 177, 185, 185, 199, 199, 206, 206, 216, 216, 219, 219, 225, 225, 228, 228, 230, 230, 233, 233, 242, 242, 251, 251, 255, 255, 255, 255, 283, 283, 284, 284, 288, 288, 292, 292, 299, 299, 301, 301, 307, 307, 308, 308, 308, 308, 313, 313, 314, 314, 317, 317, 320, 320, 323, 323, 328, 328, 330, 330, 334, 334, 335, 335, 337, 337, 346, 346, 349, 349, 352, 352, 354, 354, 360, 360, 376, 376, 377, 377, 391, 391, 393, 393, 399, 399, 403, 403, 813, 813, 820, 820, 824, 824, 831, 831, 838, 838, 839, 839, 855, 855, 859, 859, 866, 866, 867, 867, 873, 873, 878, 878, 882, 882, 884, 884, 964, 964, 966, 966, 977, 977, 978, 978, 980, 980, 986, 986, 995, 995, 1000, 1000, 1001, 1001, 1008, 1008], "q = (1/2, 1/2, 1/2)": [34, 34, 34, 34, 43, 43, 43, 43, 47, 47, 47, 47, 54, 54, 54, 54, 71, 71, 71, 71, 74, 74, 74, 74, 92, 92, 92, 92, 95, 95, 95, 95, 104, 104, 104, 104, 114, 114, 114, 114, 121, 121, 121, 121, 129, 129, 129, 129, 137, 137, 137, 137, 148, 148, 148, 148, 154, 154, 154, 154, 167, 167, 167, 167, 181, 181, 181, 181, 189, 189, 189, 189, 198, 198, 198, 198, 209, 209, 209, 209, 221, 221, 221, 221, 225, 225, 225, 225, 250, 250, 250, 250, 259, 259, 259, 259, 282, 282, 282, 282, 293, 293, 293, 293, 296, 296, 296, 296, 303, 303, 303, 303, 311, 311, 311, 311, 316, 316, 316, 316, 323, 323, 323, 323, 331, 331, 331, 331, 336, 336, 336, 336, 341, 341, 341, 341, 351, 351, 351, 351, 358, 358, 358, 358, 375, 375, 375, 375, 393, 393, 393, 393, 402, 402, 402, 402, 818, 818, 818, 818, 825, 825, 825, 825, 842, 842, 842, 842, 861, 861, 861, 861, 869, 869, 869, 869, 872, 872, 872, 872, 878, 878, 878, 878, 972, 972, 972, 972, 977, 977, 977, 977, 979, 979, 979, 979, 998, 998, 998, 998, 1003, 1003, 1003, 1003], "q = (0, 1/2, 1/2)": [40, 40, 40, 40, 49, 49, 49, 49, 50, 50, 50, 50, 56, 56, 56, 56, 58, 58, 58, 58, 73, 73, 73, 73, 84, 84, 84, 84, 99, 99, 99, 99, 104, 104, 104, 104, 110, 110, 110, 110, 118, 118, 118, 118, 128, 128, 128, 128, 141, 141, 141, 141, 150, 150, 150, 150, 156, 156, 156, 156, 171, 171, 171, 171, 180, 180, 180, 180, 189, 189, 189, 189, 198, 198, 198, 198, 210, 210, 210, 210, 213, 213, 213, 213, 229, 229, 229, 229, 250, 250, 250, 250, 258, 258, 258, 258, 281, 281, 281, 281, 294, 294, 294, 294, 298, 298, 298, 298, 302, 302, 302, 302, 310, 310, 310, 310, 317, 317, 317, 317, 323, 323, 323, 323, 330, 330, 330, 330, 337, 337, 337, 337, 341, 341, 341, 341, 351, 351, 351, 351, 358, 358, 358, 358, 374, 374, 374, 374, 396, 396, 396, 396, 400, 400, 400, 400, 820, 820, 820, 820, 826, 826, 826, 826, 834, 834, 834, 834, 862, 862, 862, 862, 869, 869, 869, 869, 875, 875, 875, 875, 882, 882, 882, 882, 966, 966, 966, 966, 977, 977, 977, 977, 982, 982, 982, 982, 998, 998, 998, 998, 1003, 1003, 1003, 1003]}, "dispersion_cm-1": {"(ζ, 0, 0)": {"ζ = 0": [-10, 0, 0, 0, 38, 43, 46, 47, 51, 52, 53, 56, 59, 61, 62, 64, 68, "…", 1000, 1003, 1005, 1007, 1008, 1008], "ζ = 1/4*": [8, 13, 21, 21, 35, 37, 47, 49, 51, 55, 55, 56, 57, 58, 62, "…", 1001, 1003, 1006, 1007, 1008, 1008], "ζ = 1/2": [23, 23, 26, 26, 38, 38, 41, 41, 50, 50, 58, 58, 60, 60, 69, 69, 70, 70, 73, 73, 75, 75, 80, 80, 80, 80, 86, 86, 87, 87, "…", 984, 984, 996, 996, 1002, 1002, 1006, 1006, 1008, 1008]}, "(0, ζ, 0)": {"ζ = 0": [-10, 0, 0, 0, 38, 43, 46, 47, 51, 52, 53, 56, 59, 61, 62, 64, 68, "…", 1000, 1003, 1005, 1008, 1009], "ζ = 1/4*": [17, 21, 29, 30, 38, 38, 40, 44, 46, 49, 49, 55, 57, 59, 64, "…", 1001, 1002, 1005, 1006, 1007], "ζ = 1/2": [23, 23, 29, 29, 38, 38, 45, 45, 49, 49, 55, 55, 58, 58, 66, 66, 69, 69, 75, 75, 78, 78, 80, 80, 85, 85, 92, 92, 97, 97, "…", 986, 986, 998, 998, 999, 999, 1003, 1003, 1005, 1005]}, "(0, 0, ζ)": {"ζ = 0": [-10, 0, 0, 0, 38, 43, 46, 47, 51, 52, 53, 58, 59, 61, 62, 64, 68, "…", 1000, 1003, 1005, 1007, 1009], "ζ = 1/4*": [17, 17, 23, 37, 38, 41, 46, 46, 50, 53, 53, 55, 58, 59, 60, "…", 999, 1003, 1003, 1007, 1009], "ζ = 1/2": [25, 25, 35, 35, 41, 41, 51, 51, 52, 52, 52, 52, 59, 59, 61, 61, 65, 65, 68, 68, 78, 78, 83, 83, 85, 85, 91, 91, 94, 94, "…", 986, 986, 995, 995, 1000, 1000, 1001, 1001, 1008, 1008]}}, "density_of_states": {"bin_width_cm-1": 100, "percent_of_modes": [16, 20, 17, 22, 1, 0, 0, 0, 14, 7, 2], "percent_imaginary": "<0.1"}, "mean_frequency_cm-1": null, "zero_point_energy_meV_per_atom": null, "vibrational_entropy_J_per_K_mol_atoms": null, "isochoric_heat_capacity_J_per_K_mol_atoms": null}, "structure": {"cell": {"a": 13.344, "b": 9.674, "c": 9.767}, "sites": [["In", "8d", 0.1193, 0.2492, 0.0373], ["Mo", "4c", 0, 0.9751, 0.25], ["Mo", "8d", 0.1456, 0.3998, 0.3789], ["O", "8d", 0.028, 0.3271, 0.4162], ["O", "8d", 0.0564, 0.1285, 0.8763], ["O", "8d", 0.0926, 0.0811, 0.1754], ["O", "8d", 0.141, 0.4198, 0.9033], ["O", "8d", 0.1755, 0.3666, 0.206], ["O", "8d", 0.2363, 0.3264, 0.4879]], "relaxed_in": "r²SCAN", "starting_structure": "a calculated one from the Materials Cloud three-dimensional crystals database, as copied in the data set Massive Atomic Diversity"}, "ground_state": {"method": "r²SCAN", "program": "our DFT code", "energy_above_hull_meV_per_atom": 0, "magnetic_order": "none"}, "notes_on_the_results": {"notes": ["It isn't settled whether any mode is imaginary. The lowest calculated mode is 10i cm⁻¹ at Γ. That mode's stiffness is within the calculation's noise of zero. It has 91% of its kinetic energy on O. O moves furthest.", "The sums over the modes don't count as values, since they need every mode to be real, which is in doubt. With every imaginary mode taken as a real one of the same size, the sums over the zone give a mean frequency of 377 cm⁻¹, a zero-point energy of 70.1 meV per atom, and at 298 K an entropy of 23.5 and a heat capacity of 18.6 J/(K·mol of atoms). The lowest gap in the spectrum runs from 267 to 273 cm⁻¹."]}, "run_times": {"this_property": ["Our DFT code, r²SCAN single point, 235 runs: from 34 s (68 atoms, 16 k-points) to 3.6 min (136 atoms, 8 k-points) on 16 vCPUs, summing to 5.3 h.", "Our DFT code, r²SCAN DFPT permittivity and Born charges with their ground state (68 atoms, 8 k-points, further k-points of its own for the field's response): 74 s on 16 vCPUs (AMD EPYC).", "phonopy, phonon spectrum and thermal properties from given force constants (68 atoms): 71 s on 4 vCPUs (Intel Xeon).", "phonopy, phonon density of states from given force constants (68 atoms): 5 s on 4 vCPUs (Intel Xeon).", "phonopy, phonon dispersion from given force constants (68 atoms): 6 s on 4 vCPUs (Intel Xeon).", "Together these used 85 vCPU-hours."]}}